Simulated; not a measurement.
{"formula": "EuBi2O4Cl", "space_group": "P4/mmm", "property": "band gap and magnetic moments under pressure", "method": {"name": "r²SCAN, from cells of slightly less and more volume with the shape and atoms relaxed, at 0 K", "program": "dft", "known_error": "In our tests of r²SCAN on nine mostly stiff crystals without moments, the gap's dE/d ln V was on average 1.0 eV from the measured one and its dE/dP 7 meV per GPa, though a soft crystal's error per GPa can be many times that, and those tests say nothing of a magnet's slopes."}, "notes": ["The slopes leave out spin–orbit coupling, which can change them.", "The remaining notes are on the crystal's structure and ground state.", "r²SCAN puts Eu's filled 4f levels too high, which narrows the gap of a compound of divalent Eu or closes it, and its volume can be 5% too small. It also binds trivalent Eu too weakly, by about 0.6 eV for each Eu atom beyond its usual error, in our test against measurement.", "Beside the open 4f shell of trivalent Ce, Eu or Yb, the gap in r²SCAN usually opens at the 4f levels, and was 4 to 8 times too narrow in our tests on five oxides.", "r²SCAN can choose the wrong magnetic order, or give one to a crystal that really has none."], "caution": "Some of these results are doubtful; see the notes after them.", "values": {"gap_slope_with_pressure_meV_per_GPa": 10.4, "gap_slope_with_log_volume_eV": -0.7, "least_direct_gap_slope_with_log_volume_eV": -0.7, "log_moment_slope_with_log_volume": 0.05, "hydrostatic_bulk_modulus_GPa": 67.3}, "structure": {"cell": {"a": 3.891, "c": 9.032}, "sites": [["Eu", "1a", 0, 0, 0], ["Bi", "2h", 0.5, 0.5, 0.2794], ["O", "4i", 0, 0.5, 0.1583], ["Cl", "1b", 0, 0, 0.5]], "relaxed_in": "r²SCAN", "starting_structure": "a measured one from the Crystallography Open Database"}, "ground_state": {"method": "r²SCAN", "program": "dft", "energy_above_hull_meV_per_atom": 0, "band_gap_eV": 0.77, "band_gap_with_spin_orbit_eV": 0.76, "magnetic_order": "antiferromagnetic"}, "notes_on_the_results": {"notes": ["With 2% less and more volume (steps of 0.02 in ln V), and the shape and atoms relaxed, in the same magnetic order, the pressure changes by +1.43 and −1.26 GPa, which is a bulk modulus of 67.3 GPa. Each 1% of volume changes a by 0.18% and c by 0.64%.", "The r²SCAN gap changes by +13 meV when squeezed and by −15 meV when stretched, so dE/d ln V is −0.70 eV and dE/dP is 10.4 meV per GPa.", "The least direct gap changes by +14 meV when squeezed and by −15 meV when stretched, so its dE/d ln V is −0.70 eV and its dE/dP is 10.5 meV per GPa.", "The integral of the spin density's size, which is 0.79 μB per atom, changes by −0.10% when squeezed and by +0.10% when stretched, so d ln m/d ln V is 0.05.", "A slope of under 1 eV in the volume is within the method's error, so even its sign is unsure.", "The remaining notes are on the crystal's structure and ground state.", "Its Eu has a moment of about 6 μB, which marks it as trivalent, or nearly so. The real trivalent ion has no moment in its ground state, since its orbital moment, which is left out here, cancels its spin. r²SCAN also puts its one empty majority-spin 4f level at or just above the Fermi level, which closes any real gap or makes it far too narrow."]}, "run_times": {"this_property": ["r²SCAN relaxation in a fixed cell, 6 runs (16 atoms, 150 k-points, spin-polarised): from 19 s (1 step) to 32 s (4 steps) on 16 vCPUs (AMD EPYC), summing to 2.6 min.", "r²SCAN single point with band energies, 3 runs (16 atoms, 150 k-points, bands at 33 k-points, spin-polarised): 18 to 21 s each on 16 vCPUs (AMD EPYC), summing to 58 s.", "Together these used 57 vCPU-minutes."]}}